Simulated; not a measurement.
{"material": "amorphous SiO₂/largely crystalline HfO₂ with an oxide layer of 75% Th and 25% B", "family": "dipole layers between amorphous silica and largely crystalline hafnia", "design": {"dopant": "B", "codopant": "Th", "share": 75}, "added_cations_1e14_per_cm2": {"B": 1.81, "Th": 5.44}, "method": "Learned potentials made this structure. NEP89 quenched the two films, and PET-MAD relaxed them, and then, with every mass set to 25 u, melted the middle of the stack at 5000 K, held it at 3200 K for 4.5 ps, cooled it to 1400 K in 9 ps and then to 100 K, and relaxed it. r²SCAN at 500 eV (PAW, Γ point, dipole correction) then relaxed it for up to 12 steps, towards 0.12 eV/Å. Atoms tagged 0 stayed where the potentials put them, and those tagged 2 moved as one body. The undoped stacks' and crystalline oxides' values were calculated beforehand in the DFT code, with the same PAW files. A threshold shift is the vacuum step of a blank, which is the same stack with a layer of HfO₂, less this stack's.", "check_against_measurements": "This method missed its check: for six elements, differences between mean shifts were 0.32 V off, where 0.25 was allowed and predicting no change gives 0.44. That supports a large change's direction, and not its size. The other quantities are unchecked. No measured shift was compared for B. No measured shift was compared for Th.", "limits": "There is no silicon channel, gate metal or fixed charge, and the layer was put at the interface by hand. The potentials have no explicit long-range electrostatics. PET-MAD's energies favour large dipoles more than r²SCAN's do, so it probably exaggerates differences between layers. The slab's free faces can set its gap. The melt's height is fixed by an assumed volume for each oxide, which the added thickness mostly repeats.", "note": "This is one small glass. Its step scatters from glass to glass by 0.6 to 1.2 V, depending on the layer, so only the mean of many is a prediction. A state's shares are as the DFT code divides it among the atoms, and another division would give other shares.", "zero_of_the_shifts": "The blank only adds HfO₂ to HfO₂, which should shift nothing, yet its vacuum step lies 0.26 ± 0.05 V from that of the stack with no layer, for an unknown cause. So the zero of these shifts is unsure by about that much, and those from the blank were mostly more negative than the measured ones.", "threshold_shift_of_all_cells_V": {"mean": -0.376, "standard_error": 0.064, "cells": 128, "mean_from_the_stack_with_no_layer": -0.111}, "r2SCAN": {"vacuum_step_hafnia_less_silica_eV": -1.203, "slab_gap_eV": 4.155, "highest_filled_state_shares": {"O": 0.95, "Si": 0.01, "Hf": 0.03, "Th": 0.02, "B": 0.0}, "lowest_empty_state_shares": {"O": 0.42, "Si": 0.0, "Hf": 0.56, "Th": 0.02, "B": 0.0}, "threshold_shift_V": -0.298, "largest_force_left_eV_per_angstrom": 0.115, "dopants": {"B": {"effective_coordination_number": 2.95, "oxygen_bond_angstrom": 1.376, "share_of_its_oxygens_on_Si": 0.33, "share_of_its_oxygens_on_Hf": 0.33}, "Th": {"effective_coordination_number": 5.67, "oxygen_bond_angstrom": 2.351, "share_of_its_oxygens_on_Si": 0.35, "share_of_its_oxygens_on_Hf": 0.68}}, "Si_O_Si_bridges": 40, "oxygens_on_one_Si": 16, "O_O_bonds": 0}, "structure_from_the_learned_potentials": {"cell_angstrom": [10.5, 10.5, 30.0], "elements": "O Si O O O O Si O O O Si O O O Si O O Si O Si O Si O O O Si O Si Si O Si Si O O O O Si O O O O O Si O O O O O Si Si Si Si O O O O O O O O Si O O Si Si Si O O Si O Si O O Hf O Hf Hf Hf Hf O Hf O Hf Hf O O Hf O Hf O Hf O Hf O O Hf O O O Hf O Hf O O O O O O O O O O Hf O O O O O O O O O O O Hf Hf Hf O Hf O O Hf O O O O Hf O Hf O Hf O O O O Th O Th O O Th O B B O O Th O O O O O O Th O Th O", "tags": "01010000100110100100010101110100001000111101111011010101101111101001001111221122122112121211222211111221222112212122211112221221111212111222212111111111111111111111111", "positions_angstrom": [[2.121, 7.28, 5.48], [6.885, 8.974, 10.07], [10.264, 1.556, 8.215], [6.912, 4.137, 10.216], [2.691, 8.242, 7.97], [8.355, 8.876, 7.035], [4.831, 10.38, 6.364], [0.05, 10.174, 6.254], [2.952, 2.421, 12.193], [6.27, 8.581, 8.603], [0.687, 0.964, 6.991], [0.364, 6.774, 12.481], [1.542, 2.998, 10.135], [10.127, 7.461, 5.851], [1.692, 6.72, 11.573], [0.096, 8.623, 8.267], [5.405, 4.219, 6.63], [5.45, 4.836, 10.291], [1.073, 3.748, 7.82], [0.381, 2.865, 8.974], [3.674, 9.359, 5.785], [8.296, 3.586, 10.876], [3.021, 3.514, 5.957], [5.909, 8.352, 11.243], [0.8, 4.905, 5.496], [2.243, 8.696, 16.261], [3.255, 4.663, 15.013], [3.733, 1.038, 11.763], [0.868, 6.426, 6.064], [4.136, 3.905, 10.48], [1.425, 3.586, 6.245], [3.498, 0.993, 8.586], [4.831, 1.484, 5.89], [4.603, 10.494, 7.956], [8.382, 8.608, 10.534], [6.742, 6.724, 6.873], [9.913, 8.779, 6.805], [4.023, 2.496, 8.189], [3.45, 0.814, 10.17], [7.089, 4.485, 14.185], [5.912, 9.67, 15.336], [7.527, 6.812, 12.762], [6.857, 8.356, 7.117], [5.057, 4.341, 17.049], [2.717, 7.854, 12.179], [9.512, 3.396, 9.797], [5.386, 5.841, 11.567], [1.055, 6.288, 7.683], [4.11, 3.583, 15.878], [5.958, 7.152, 12.321], [1.317, 7.613, 8.573], [8.185, 5.387, 13.407], [0.813, 2.128, 5.842], [9.259, 5.904, 14.487], [2.126, 0.716, 7.734], [0.943, 9.48, 12.157], [2.201, 5.124, 11.761], [6.137, 9.443, 6.121], [7.553, 0.021, 12.799], [1.419, 7.098, 10.059], [5.247, 8.199, 15.186], [7.774, 2.198, 11.592], [0.503, 3.499, 13.943], [5.452, 5.758, 7.243], [6.848, 0.836, 11.597], [3.242, 7.932, 6.452], [4.287, 6.706, 6.637], [6.734, 0.109, 10.173], [4.372, 2.923, 6.645], [5.309, 5.519, 8.85], [2.675, 3.636, 11.128], [5.213, 7.536, 13.701], [4.955, 2.137, 20.102], [0.503, 6.786, 17.622], [2.601, 3.355, 22.499], [4.351, 4.769, 22.985], [2.519, 5.504, 20.21], [8.408, 1.964, 17.816], [4.351, 10.016, 22.998], [6.105, 5.881, 22.704], [9.357, 6.158, 20.23], [9.6, 3.351, 22.503], [0.851, 4.766, 22.985], [2.501, 9.154, 19.866], [0.443, 2.266, 16.031], [2.601, 0.629, 22.702], [9.705, 2.968, 20.478], [4.35, 8.642, 24.47], [10.19, 0.188, 15.834], [7.847, 3.393, 24.457], [5.971, 0.348, 20.002], [0.517, 5.006, 16.444], [9.602, 2.1, 24.087], [2.6, 8.603, 22.515], [4.348, 3.397, 24.455], [0.852, 10.014, 22.998], [3.036, 2.768, 16.776], [5.178, 2.609, 15.108], [8.047, 0.619, 16.143], [6.972, 9.456, 17.085], [7.521, 10.004, 20.904], [7.853, 4.767, 22.988], [0.851, 6.201, 24.515], [10.116, 3.223, 18.514], [4.352, 0.958, 24.515], [6.098, 3.356, 22.501], [6.099, 8.604, 22.515], [9.938, 0.479, 17.874], [2.758, 3.55, 19.355], [0.852, 0.956, 24.516], [0.854, 3.395, 24.455], [8.111, 3.224, 16.207], [2.601, 7.348, 24.094], [2.716, 0.509, 19.185], [7.857, 6.2, 24.518], [9.601, 0.624, 22.707], [6.103, 0.629, 22.704], [1.228, 7.458, 15.81], [8.04, 7.538, 20.427], [8.553, 1.524, 19.903], [0.871, 2.019, 20.818], [9.602, 5.879, 22.7], [9.599, 8.6, 22.513], [4.351, 6.202, 24.514], [5.31, 3.935, 19.076], [7.85, 10.014, 23.0], [6.102, 2.104, 24.085], [4.427, 4.982, 20.773], [2.789, 1.902, 20.517], [8.278, 4.595, 20.834], [7.126, 3.471, 18.538], [2.602, 2.105, 24.084], [0.915, 9.796, 20.853], [2.6, 5.881, 22.699], [0.652, 4.951, 20.856], [1.924, 5.58, 18.309], [1.376, 3.551, 17.512], [7.852, 0.955, 24.52], [9.603, 7.347, 24.094], [0.851, 8.642, 24.47], [6.103, 7.35, 24.096], [4.338, 9.868, 20.853], [7.846, 8.641, 24.471], [0.342, 7.497, 19.589], [5.84, 9.031, 18.809], [1.217, 5.493, 14.365], [2.017, 8.524, 17.898], [7.184, 2.029, 14.483], [6.25, 7.372, 16.223], [3.402, 7.31, 20.061], [5.775, 7.368, 20.384], [6.74, 0.729, 18.186], [2.254, 9.201, 12.268], [0.054, 2.51, 14.711], [9.663, 1.545, 14.269], [5.331, 1.277, 12.085], [9.44, 9.635, 19.706], [8.668, 8.675, 17.715], [9.192, 5.938, 18.206], [3.709, 8.281, 15.735], [8.746, 4.565, 12.092], [3.218, 10.182, 12.472], [9.544, 9.21, 14.676], [9.344, 8.745, 12.612], [6.151, 5.832, 18.85], [7.347, 5.292, 16.786], [1.611, 10.073, 15.783]]}, "structure_after_r2SCAN": {"cell_angstrom": [10.5, 10.5, 30.0], "elements": "O Si O O O O Si O O O Si O O O Si O O Si O Si O Si O O O Si O Si Si O Si Si O O O O Si O O O O O Si O O O O O Si Si Si Si O O O O O O O O Si O O Si Si Si O O Si O Si O O Hf O Hf Hf Hf Hf O Hf O Hf Hf O O Hf O Hf O Hf O Hf O O Hf O O O Hf O Hf O O O O O O O O O O Hf O O O O O O O O O O O Hf Hf Hf O Hf O O Hf O O O O Hf O Hf O Hf O O O O Th O Th O O Th O B B O O Th O O O O O O Th O Th O", "tags": "01010000100110100100010101110100001000111101111011010101101111101001001111221122122112121211222211111221222112212122211112221221111212111222212111111111111111111111111", "positions_angstrom": [[2.121, 7.28, 5.48], [6.892, 8.871, 10.072], [10.264, 1.556, 8.215], [6.882, 3.966, 10.11], [2.691, 8.242, 7.97], [8.355, 8.876, 7.035], [4.831, 10.38, 6.364], [0.05, 10.174, 6.254], [2.975, 2.394, 12.177], [6.27, 8.581, 8.603], [0.687, 0.964, 6.991], [0.402, 6.693, 12.489], [1.541, 2.95, 10.127], [10.127, 7.461, 5.851], [1.721, 6.69, 11.572], [0.096, 8.623, 8.267], [5.405, 4.219, 6.63], [5.459, 4.731, 10.234], [1.073, 3.748, 7.82], [0.381, 2.865, 8.974], [3.674, 9.359, 5.785], [8.273, 3.485, 10.808], [3.021, 3.514, 5.957], [5.939, 8.212, 11.241], [0.8, 4.905, 5.496], [2.201, 8.216, 16.22], [3.164, 4.263, 14.91], [3.738, 1.006, 11.749], [0.868, 6.426, 6.064], [4.13, 3.832, 10.409], [1.425, 3.586, 6.245], [3.498, 0.993, 8.586], [4.831, 1.484, 5.89], [4.603, 10.494, 7.956], [8.393, 8.476, 10.472], [6.742, 6.724, 6.873], [9.913, 8.779, 6.805], [4.023, 2.496, 8.189], [3.427, 0.783, 10.162], [7.031, 4.257, 14.168], [5.857, 9.316, 15.324], [7.531, 6.671, 12.815], [6.857, 8.356, 7.117], [4.954, 3.839, 16.954], [2.762, 7.819, 12.139], [9.515, 3.406, 9.758], [5.453, 5.68, 11.539], [1.055, 6.288, 7.683], [4.007, 3.148, 15.741], [5.985, 6.994, 12.301], [1.317, 7.613, 8.573], [8.115, 5.184, 13.404], [0.813, 2.128, 5.842], [9.259, 5.552, 14.461], [2.126, 0.716, 7.734], [0.984, 9.424, 12.139], [2.221, 5.075, 11.71], [6.137, 9.443, 6.121], [7.481, -0.112, 12.719], [1.41, 7.097, 10.064], [5.202, 7.848, 15.153], [7.84, 2.058, 11.491], [0.377, 3.053, 13.827], [5.452, 5.758, 7.243], [6.845, 0.758, 11.514], [3.242, 7.932, 6.452], [4.287, 6.706, 6.637], [6.729, 0.002, 10.123], [4.372, 2.923, 6.645], [5.309, 5.519, 8.85], [2.693, 3.586, 11.092], [5.14, 7.291, 13.636], [4.958, 1.556, 20.01], [0.398, 6.293, 17.517], [2.617, 2.716, 22.405], [4.368, 4.13, 22.891], [2.5, 4.934, 20.097], [8.397, 1.489, 17.728], [4.367, 9.377, 22.904], [6.122, 5.242, 22.611], [9.33, 5.581, 20.134], [9.616, 2.712, 22.409], [0.867, 4.127, 22.891], [2.529, 8.589, 19.794], [0.322, 1.816, 15.924], [2.617, -0.01, 22.608], [9.714, 2.399, 20.384], [4.366, 8.003, 24.376], [10.184, -0.28, 15.769], [7.863, 2.754, 24.364], [6.002, -0.218, 19.914], [0.44, 4.539, 16.323], [9.618, 1.461, 23.993], [2.616, 7.964, 22.421], [4.364, 2.758, 24.362], [0.868, 9.376, 22.904], [2.924, 2.287, 16.587], [5.09, 2.208, 14.954], [8.048, 0.181, 16.059], [7.041, 8.946, 16.973], [7.547, 9.42, 20.814], [7.869, 4.128, 22.894], [0.867, 5.562, 24.422], [10.082, 2.717, 18.424], [4.368, 0.319, 24.421], [6.114, 2.718, 22.407], [6.115, 7.965, 22.421], [9.945, -0.014, 17.808], [2.795, 3.012, 19.21], [0.868, 0.318, 24.423], [0.87, 2.756, 24.362], [8.073, 2.779, 16.115], [2.618, 6.709, 24.0], [2.807, -0.067, 19.137], [7.873, 5.562, 24.424], [9.617, -0.015, 22.613], [6.119, -0.01, 22.61], [1.222, 6.974, 15.733], [8.014, 6.942, 20.34], [8.533, 0.988, 19.823], [0.886, 1.438, 20.68], [9.619, 5.24, 22.606], [9.616, 7.961, 22.42], [4.367, 5.563, 24.42], [5.231, 3.375, 18.971], [7.866, 9.375, 22.906], [6.118, 1.466, 23.992], [4.414, 4.396, 20.694], [2.803, 1.38, 20.41], [8.285, 3.988, 20.744], [7.034, 2.9, 18.41], [2.618, 1.466, 23.99], [0.935, 9.204, 20.764], [2.616, 5.242, 22.606], [0.66, 4.355, 20.769], [1.802, 5.05, 18.235], [1.302, 3.088, 17.376], [7.868, 0.316, 24.426], [9.619, 6.708, 24.0], [0.868, 8.003, 24.376], [6.119, 6.711, 24.002], [4.412, 9.192, 20.76], [7.863, 8.002, 24.378], [0.278, 6.932, 19.507], [5.919, 8.471, 18.7], [1.094, 5.074, 14.247], [1.929, 8.036, 17.843], [7.129, 1.622, 14.448], [6.253, 6.988, 16.114], [3.389, 6.725, 19.911], [5.758, 6.823, 20.278], [6.81, 0.156, 18.128], [2.298, 9.157, 12.252], [-0.013, 2.02, 14.574], [9.683, 0.988, 14.116], [5.35, 1.25, 12.005], [9.455, 9.095, 19.596], [8.764, 8.133, 17.577], [9.122, 5.384, 18.117], [3.698, 7.846, 15.763], [8.668, 4.463, 12.032], [3.253, 10.148, 12.468], [9.441, 8.756, 14.651], [9.39, 8.655, 12.531], [6.097, 5.269, 18.748], [7.245, 4.818, 16.715], [1.584, 9.585, 15.698]]}, "run_times": ["melt and quench of 2 cells with the learned potential PET-MAD, 64 runs (167 atoms): 2,367 to 5,486 s each on 4 vCPUs (AMD EPYC, Intel Xeon).", "r²SCAN relaxation, 128 runs (167 atoms): 151 to 1,305 s each on 16 vCPUs (AMD EPYC, Intel Xeon).", "HSE06 single point, 4 runs (167 atoms): 779 to 1,494 s each on 16 vCPUs (AMD EPYC, Intel Xeon)."]}